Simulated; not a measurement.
{"property": "XPS core-level shifts at a defect", "host": "wurtzite ZnO", "formula": "ZnO", "space_group": "P6_3mc", "defect": "Li on a site of Zn next to an interstitial Li", "symbol": "Li_Zn–Li_i(0)", "charge": 0, "series": ["Core-level shifts of Li in wurtzite ZnO", "Core-level shifts of the host's atoms around a guest on a site of Zn next to an interstitial Li in wurtzite ZnO"], "method": "Every value is calculated by DFT, and not measured, in the plane-wave PAW program VASP 6.6.1. The cell has 140 sites, on a lattice from r²SCAN in our DFT code, with one mean-value k-point, a cutoff of 410 eV, a finer grid for the density than usual and the PAW files Li_GW, O and Zn. The start is the lowest state of this charge in an earlier search of many sites, shapes and spins, in r²SCAN and HSE06. Its relaxation is in the meta-GGA r²SCAN, as a closed shell. That state's bonds, charges and core levels are used to choose at most three atoms, within 5.5 Å of the defect. On that structure, r²SCAN, the screened hybrid HSE06 and the GGA PBEsol give each one's binding energy as the difference of two total energies (ΔSCF), without and with a whole core hole. Its electron leaves the cell, the valence electrons relax, and the atoms and the other core electrons are held. The hole has no spin, and there is no spin–orbit coupling. Such an energy holds a constant of the PAW file, so only its shift is given, from a reference in the same supercell. Our own code aligns each cell with the perfect one by its far atoms' core levels, and takes out the potential of a charged defect's images, as Kumagai and Oba's point charges (Phys. Rev. B 89, 195205) in the crystal's calculated static permittivity. Bader charges are from critic2, with the smooth valence density summed in the whole density's basins, so they can differ from all-electron ones. The warm-ups start from neutral atoms' density, which in a charged cell draws a harmless warning from VASP's mixer (BRMIX).", "definitions": "A positive shift is to a higher binding energy. It's that between two peaks of one sample, with one Fermi level, in the limit of few defects. A defect that moves the Fermi level also moves all the peaks together, which isn't counted. A charged defect's own potential is counted, with no screening by free carriers or by a nearby defect of the other sign. The initial-state part is from the Kohn–Sham core level in the ground state, and the screening part is the rest, which is negative where the electrons screen the hole better than at the reference. The final state is the one that an SCF with a closed shell reached, and there are no satellites, widths or intensities. Few atoms lie beside a dilute defect, so a shift doesn't show that its peak could be seen. A small v is a vacancy.", "lab_check": "This method missed its lab check, whose mark was a mean miss of 25%. On 36 shifts of a host's atom with one or two known bonds changed, r²SCAN's mean miss was 0.63 eV, or 56% of the measured shifts' mean size (59% in HSE06 and 52% in PBEsol). Of the 34 that were measured at 0.3 eV or more, it gave 33 the right sign and 1 almost no shift, but it gave the smaller shift of Si–H in silicon the wrong sign. All are lines of O, C, Si, Ge or As, so no metal's line was checked, and none was measured at a lone defect in a bulk crystal. They are of the same bond at a surface, at an interface or in a film, where its strain, screening and charge differ. Our shift was too large in 13 of the 14 where our defect was charged (mostly O–H), and too small in 15 of the 22 where it was neutral. On 6 shifts between two forms of a guest, mostly in heavily doped or implanted samples, r²SCAN's mean miss was 2.55 eV (89%), with every sign right. Most of that miss is from two shifts in SiO₂ between forms of opposite charge, which it made about 2.5 times too large.", "known_error": "In our tests in r²SCAN, a cell about twice as large moved 35 shifts at 16 charged defects by a mean 0.02 eV (1.5% of their mean size) and at most 0.08, and 12 shifts at 6 neutral ones by a mean 0.04 eV (6%) and at most 0.15, at a deep defect in silicon. A cutoff of 600 eV with harder PAW files for the light elements moved 20 shifts by a mean 0.01 eV (0.7%). Like atoms' core levels in the perfect cells differ by up to 0.04 eV, and mostly by under 0.01, so a shift of under 0.1 eV means little. Searching 61 defects again, with three times the random moves, found a lower state at 7 of their 183 stable charges (4%).", "lines": [{"line": "Li 1s", "atom": "Li1", "which": "the defect's own Li", "neighbours_in_r²SCAN": "3 O at 1.81 to 1.96 Å, 1 Li at 2.07 Å and 4 Zn at 2.58 to 2.67 Å", "Bader_charge_in_r²SCAN_e": 0.84, "against": "the line of Li_Zn(-1) in the same crystal", "shift_eV": {"r²SCAN": 1.64, "HSE06": 1.69, "PBEsol": 1.5}, "agreement_between_methods": "The three methods agree on the sign. They span 0.19 eV, or 12% of their mean size.", "parts_in_r²SCAN_eV": {"initial_state": 1.87, "screening": -0.23}, "alignment_and_images_included_in_r²SCAN_eV": 0.38, "reference_sites_in_r²SCAN": [{"neighbours": "4 O at 1.97 to 1.98 Å", "Bader_charge_e": 0.86}]}, {"line": "Li 1s", "atom": "Li2", "which": "the defect's own Li", "neighbours_in_r²SCAN": "4 O at 1.82 to 2.04 Å, 1 Li at 2.07 Å and 3 Zn at 2.45 to 2.54 Å", "Bader_charge_in_r²SCAN_e": 0.84, "against": "the line of Li_Zn(-1) in the same crystal", "shift_eV": {"r²SCAN": 1.16, "HSE06": 1.16, "PBEsol": 1.07}, "agreement_between_methods": "The three methods agree on the sign. They span 0.09 eV, or 8% of their mean size.", "parts_in_r²SCAN_eV": {"initial_state": 1.43, "screening": -0.27}, "alignment_and_images_included_in_r²SCAN_eV": 0.38, "reference_sites_in_r²SCAN": [{"neighbours": "4 O at 1.97 to 1.98 Å", "Bader_charge_e": 0.86}]}, {"line": "O 1s", "atom": "O5", "which": "the O whose bonds the defect changes most, or one of several such, which is on or near a site of its own, 1.9 Å from the nearest part of the defect", "neighbours_in_r²SCAN": "2 Li at 1.95 to 1.96 Å and 3 Zn at 1.97 to 2.00 Å", "Bader_charge_in_r²SCAN_e": -1.34, "against": "the line of O in the perfect crystal", "shift_eV": {"r²SCAN": -0.15, "HSE06": -0.15, "PBEsol": -0.17}, "agreement_between_methods": "The three methods agree on the sign. They span 0.02 eV, or 13% of their mean size.", "parts_in_r²SCAN_eV": {"initial_state": -0.29, "screening": 0.14}, "alignment_and_images_included_in_r²SCAN_eV": -0.04, "reference_sites_in_r²SCAN": [{"neighbours": "4 Zn at 1.97 to 1.98 Å", "Bader_charge_e": -1.27}]}], "structure_in_r²SCAN": {"shape": "One Li lies between the sites, with 3 O at 1.81 to 1.96 Å, 1 Li at 2.07 Å and 4 Zn at 2.58 to 2.67 Å. One Li lies between the sites, with 4 O at 1.82 to 2.04 Å, 1 Li at 2.07 Å and 3 Zn at 2.45 to 2.54 Å. A 4-fold site of Zn is empty, 1.15 Å from the Li and 1.11 Å from the Li. Those two atoms are 2.07 Å apart.", "largest_force_eV_per_Å": 0.03, "triplet_above_the_closed_shell_at_this_structure_and_k_point_eV": 2.09, "nearest_and_most_shifted_atoms": {"columns": "atom, x, y and z (Å from the defect's middle), Bader charge (e), and initial-state shift (eV; Li 1s, O 1s and Zn 2p) from its own site in the perfect crystal, or for one of the defect's own atoms from its reference", "rows": ["Li1 0.002 -0.715 0.778 +0.84 +1.87", "Li2 -0.001 0.456 -0.935 +0.84 +1.43", "O3 -0.002 0.204 2.332 -1.32 -0.66", "O4 -0.003 2.247 -0.599 -1.31 -0.71", "O5 -1.515 -0.682 -0.462 -1.34 -0.29", "O6 1.516 -0.683 -0.463 -1.34 -0.28", "O7 -0.001 0.298 -2.972 -1.31 +0.14", "Zn8 -0.001 2.296 -2.559 +1.25 +0.09", "Zn9 -1.665 -0.717 -2.456 +1.25 +0.20", "Zn10 1.664 -0.715 -2.458 +1.25 +0.20", "Zn11 1.666 -2.576 0.110 +1.25 +0.19", "Zn12 -1.668 -2.575 0.109 +1.25 +0.18", "Zn13 1.655 -0.668 2.866 +1.26 -0.03", "Zn14 -1.659 -0.672 2.862 +1.26 -0.03", "O15 1.604 -2.513 2.105 -1.29 +0.06", "O16 -1.606 -2.516 2.103 -1.29 +0.07", "Zn17 1.583 3.049 0.143 +1.27 -0.19", "Zn18 -1.588 3.053 0.143 +1.27 -0.19"]}, "references": {"Li_Zn(-1)": "One Li lies on a 4-fold site of Zn, with 4 O at 1.97 to 1.98 Å."}, "primitive_cell_Å": ["3.2354 0.0000 0.0000", "-1.6177 2.8020 0.0000", "0.0000 0.0000 5.2115"], "supercell_matrix": [[2, 4, -1], [1, -3, -1], [-4, -3, -1]], "nearest_image_Å": 12.4}, "run_times": ["r²SCAN relaxation in VASP, with core levels and a triplet's single point, 2 runs (140 to 141 atoms): 739 to 1,049 s each on 16 vCPUs (AMD EPYC).", "r²SCAN relaxation of the perfect cell in VASP, with core levels (140 atoms): 606 s on 16 vCPUs (AMD EPYC).", "r²SCAN single point in VASP, and its Bader charges in critic2, 3 runs (140 to 141 atoms): 512 to 588 s each on 16 vCPUs (AMD EPYC).", "r²SCAN single points without a core hole and with each, in VASP, from a semilocal warm-up, 3 runs (140 to 141 atoms): 457 to 1,211 s each on 16 vCPUs (AMD EPYC, Intel Xeon).", "HSE06 single point without a core hole, in VASP, from a semilocal warm-up, 3 runs (140 to 141 atoms): 999 to 1,583 s each on 16 vCPUs (Intel Xeon).", "HSE06 single point with a core hole, in VASP, from a semilocal warm-up, 5 runs (140 to 141 atoms): 1,602 to 2,541 s each on 16 vCPUs (AMD EPYC).", "PBEsol single points without a core hole and with each, in VASP, from a semilocal warm-up, 3 runs (140 to 141 atoms): 369 to 672 s each on 16 vCPUs (AMD EPYC).", "PBEsol single point without a core hole, in VASP, from a semilocal warm-up (140 atoms): 241 s on 16 vCPUs (AMD EPYC)."]}